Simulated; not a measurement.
{"formula": "CaLa2VO6", "space_group": "P2_1/c", "property": "relaxed structure and formation energy", "method": {"name": "r²SCAN+U (U = 1 eV on V)", "program": "dft", "known_error": "On oxides and halides with a U in our tests, it missed measured formation enthalpies by 0.03 eV per atom and volumes by 1% on average. Its competing phases and elements may have used one too. Put on one zero, their energies agreed within 0.13 meV per atom in nine of ten, but about one magnetic run in fifty ended in another state."}, "notes": ["A learned potential took the relaxation's first steps, and DFT finished it. No distortion of lower symmetry was looked for, except any that an order of spins or orbitals brings, so the crystal may be unstable against one.", "The hull is built from a list of measured and predicted phases of these elements, in the same method. Most of those were relaxed by a learned potential and then loosely by DFT, which in a few left the potential's cell as it was.", "The energies of the metals with a U, and of O₂, F₂ and Cl₂, each have a shift that is fitted to measured formation enthalpies.", "A label such as O1 counts that element's sites, in the structure's order.", "The formation energy is relative to fcc Ca, double hcp La, V's fitted energy and O₂'s fitted energy.", "In our tests on six oxides and oxyhalides of Ti or V with one d electron, the gap in r²SCAN with a U was 0.1 to 0.7 eV too narrow in three, but about 0.8 too wide in the three whose measured gaps are only 0.1 to 0.2 eV.", "r²SCAN+U can choose the wrong magnetic order, or give one to a crystal that really has none.", "A U can give moments to a compound with one d electron that really has none, as it does the metal SrVO₃, and VO₂, whose ions really pair."], "caution": "Some of these results are doubtful; see the notes after them.", "values": {"formation_energy_eV_per_atom": -3.367, "energy_above_hull_meV_per_atom": 25, "band_gap_eV": 1.14, "gap_is_direct": false, "least_direct_gap_eV": 1.21, "density_g_per_cm3": 5.76, "volume_Å3_per_atom": 13.4, "magnetic_order": "ferromagnetic", "kind_of_order_is_decided_in_this_method": false, "net_moment_μB_per_formula_unit": 1.0, "dimensions_of_bonding": 3, "is_polar": false, "nearest_neighbours_Å": {"V–O": 1.88, "Ca–O": 2.27, "La–O": 2.36}, "neighbours": {"Ca": "6 O (2 at 2.27, 2 at 2.28 and 2 at 2.31 Å) [CaO₆ octahedron, angles 86 to 94°]", "La": "8 O at 2.36 to 2.91 Å [1 more O at 3.39 Å]", "V": "6 O (2 at 1.88 and 4 at 1.99 Å) [VO₆ octahedron]", "O1": "1 V at 1.99 Å, 1 Ca at 2.28 Å and 2 La at 2.36 and 2.47 Å", "O2": "1 V at 1.88 Å, 1 Ca at 2.31 Å and 3 La (1 at 2.45, 1 at 2.73 and 1 at 2.88 Å)", "O3": "1 V at 1.99 Å, 1 Ca at 2.27 Å and 3 La (1 at 2.41, 1 at 2.66 and 1 at 2.91 Å)"}, "shortest_distances_of_other_pairs_Å": {"La–V": 3.31, "Ca–La": 3.31, "La–La": 3.97}, "lowest_mixture_of_other_formulas": [{"formula": "CaLa3VO8", "space_group": "Cmcm", "share_of_atoms": 0.65, "formation_energy_eV_per_atom": -3.457, "structure_is_by_analogy": true}, {"formula": "LaVO3", "space_group": "Pnma", "share_of_atoms": 0.25, "formation_energy_eV_per_atom": -3.264}, {"formula": "CaO", "space_group": "Fm-3m", "share_of_atoms": 0.1, "formation_energy_eV_per_atom": -3.293, "structure_is_from": "the Materials Project"}], "energy_above_that_mixture_meV_per_atom": 25}, "structure": {"cell": {"a": 5.637, "b": 5.831, "c": 9.848, "beta": 124.14}, "sites": [["Ca", "2a", 0, 0, 0], ["La", "4e", 0.2615, 0.0524, 0.7503], ["V", "2d", 0.5, 0, 0.5], ["O", "4e", 0.165, 0.0407, 0.2699], ["O", "4e", 0.2751, 0.6778, 0.0469], ["O", "4e", 0.3808, 0.2186, 0.062]], "relaxed_in": "r²SCAN+U (U = 1 eV on V)", "before_relaxation": {"source": "a calculated one from the Alexandria database", "space_group": "P2_1/c", "cell": {"a": 5.671, "b": 5.903, "c": 9.938, "beta": 124.08}, "sites": [["Ca", "2a", 0, 0, 0], ["La", "4e", 0.2622, 0.0542, 0.7494], ["V", "2d", 0.5, 0, 0.5], ["O", "4e", 0.1583, 0.0474, 0.27], ["O", "4e", 0.275, 0.6773, 0.0493], ["O", "4e", 0.3866, 0.2175, 0.0668]]}}, "notes_on_the_results": {"notes": ["The lowest orders that were compared lie within 1 meV per magnetic atom of each other, so in this method the crystal would order only below about 10 K, if at all, unless other pairs of spins couple more strongly.", "Through its 6 O, Ca shares faces with 2 La, edges with 4 La, and corners with 2 La and 6 V. Through its 8 O, La shares faces with 1 Ca and 1 V, edges with 2 Ca, 4 La and 2 V, and corners with 1 Ca, 6 La and 1 V. Through its 6 O, V shares faces with 2 La, edges with 4 La, and corners with 6 Ca and 2 La.", "Another structure of this formula, one from the Materials Project in space group R-3, lies 22 meV per atom above the crystal.", "The magnetic order is undecided, since the lowest states are too close to rank with confidence.", "The gap depends on the order: in r²SCAN+U and on the same k-points, another state, with opposed spins and no net moment, has a gap that is 0.20 eV wider.", "Occupations of the d shells' natural orbitals, out of 1 for each spin, with U = 1 eV on V: V, majority 0.98, 0.37, 0.30, 0.21, 0.20 and minority 0.32, 0.29, 0.17 × 2, 0.12.", "The electrons with a U may settle in several states, and this is the lowest that a search found in this cell.", "The band gap is indirect, from the zone-boundary point k = (0.5, 0, 0) to Γ. Both edges of the gap belong to the majority spin. The least direct gap within one spin lies at Γ. Here k is in the reciprocal axes of the conventional cell."]}, "run_times": {"relaxation_and_ground_state": ["The learned potential PET-OMat, first guess at the structure, which DFT may not use (20 atoms): 12 s on 4 vCPUs (Intel Xeon).", "r²SCAN+U single point, 9 runs (20 atoms): from 11 s (24 k-points, light settings) to 36 s (36 k-points, spin-polarised) on 4 vCPUs (AMD EPYC), summing to 3.3 min.", "r²SCAN+U single point, 10 runs (spin-polarised): from 12 s (40 atoms, 12 k-points, light settings) to 70 s (40 atoms, 80 k-points) on 16 vCPUs (AMD EPYC), summing to 4.3 min.", "r²SCAN+U search for the lowest filling of the orbitals, 2 runs (20 atoms, 12 k-points, spin-polarised, light settings): 17 to 74 s each on 4 vCPUs (AMD EPYC).", "r²SCAN+U relaxation (20 atoms, 36 k-points, spin-polarised, 6 steps): 21 s on 16 vCPUs (AMD EPYC).", "r²SCAN+U single point with band energies, 2 runs (20 atoms, 160 k-points, spin-polarised): 38 s (bands at 20 k-points) and 52 s (bands at 96 k-points) on 16 vCPUs (AMD EPYC).", "Together these used 2.0 vCPU-hours."]}}